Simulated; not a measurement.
{"formula": "TlHPO3", "space_group": "P2_1/c", "property": "infrared spectrum", "method": {"name": "r²SCAN, from the harmonic vibrations at Γ and the Born charges", "program": "dft", "known_error": "In our tests of r²SCAN on 200 measured infrared and Raman lines of 41 crystals, half of the frequencies were within 1.6% and nine in ten within 7%, soft ones worst, but no intensity was compared with a measurement."}, "notes": ["By symmetry, the optical modes are 18Ag + 18Bg, seen in Raman spectra alone; and 17Au + 16Bu, seen in infrared spectra alone.", "Only a few kinds of bond are examined in naming a mode's motion, so it may also stretch others.", "The lines are at their harmonic, transverse frequencies. Stability away from Γ wasn't calculated. Intensities are areas, averaged over directions and for a mole of the formula as it's written. A relative one has the largest as 100, and is null where symmetry forbids the line. Brackets give the direction of the field that is absorbed. Only the main shares of the kinetic energy are given.", "The values leave out spin–orbit coupling.", "The remaining notes are on the crystal's structure and ground state.", "The gap in r²SCAN is typically 20 to 30% too narrow, by our tests.", "With spin–orbit coupling a gap in r²SCAN is usually too narrow, so it needn't be nearer the real one than the gap without."], "caution": "Some of these results are doubtful; see the notes after them.", "values": {"infrared_active_lines": 33, "strongest_line_cm-1": 2642, "its_intensity_km_per_mol": 2965, "total_intensity_km_per_mol": 7662, "highest_polar_longitudinal_frequency_cm-1": 2760, "lines": [{"frequency_cm-1": 26, "symmetry": "Ag", "relative_intensity": null, "raman_active": true, "kinetic_energy": "Tl 99%"}, {"frequency_cm-1": 33, "symmetry": "Bu (⊥ b)", "relative_intensity": 0, "raman_active": false, "kinetic_energy": "Tl 99%"}, {"frequency_cm-1": 39, "symmetry": "Ag", "relative_intensity": null, "raman_active": true, "kinetic_energy": "Tl 98%"}, {"frequency_cm-1": 39, "symmetry": "Au (∥ b)", "relative_intensity": 0, "raman_active": false, "kinetic_energy": "Tl 96%"}, {"frequency_cm-1": 41, "symmetry": "Bg", "relative_intensity": null, "raman_active": true, "kinetic_energy": "Tl 99%"}, {"frequency_cm-1": 42, "symmetry": "Ag", "relative_intensity": null, "raman_active": true, "kinetic_energy": "Tl 87%"}, {"frequency_cm-1": 44, "symmetry": "Bg", "relative_intensity": null, "raman_active": true, "kinetic_energy": "Tl 94%"}, {"frequency_cm-1": 47, "symmetry": "Bu (⊥ b)", "relative_intensity": 2, "raman_active": false, "kinetic_energy": "O 43%, Tl 28%, P 28%", "motion": "shifts HPO₃ groups"}, {"frequency_cm-1": 56, "symmetry": "Au (∥ b)", "relative_intensity": 0, "raman_active": false, "kinetic_energy": "Tl 83%"}, {"frequency_cm-1": 62, "symmetry": "Au (∥ b)", "relative_intensity": 2, "raman_active": false, "kinetic_energy": "Tl 42%, O 37%, P 20%", "motion": "shifts HPO₃ groups"}, {"frequency_cm-1": 62, "symmetry": "Bg", "relative_intensity": null, "raman_active": true, "kinetic_energy": "Tl 98%"}, {"frequency_cm-1": 71, "symmetry": "Ag", "relative_intensity": null, "raman_active": true, "kinetic_energy": "O 68%, P 16%", "motion": "shifts HPO₃ groups"}, {"frequency_cm-1": 81, "symmetry": "Au (∥ b)", "relative_intensity": 0, "raman_active": false, "kinetic_energy": "O 62%, P 35%", "motion": "shifts HPO₃ groups"}, {"frequency_cm-1": 92, "symmetry": "Bu (⊥ b)", "relative_intensity": 3, "raman_active": false, "kinetic_energy": "O 48%, Tl 27%, P 24%", "motion": "shifts HPO₃ groups"}, {"frequency_cm-1": 103, "symmetry": "Bg", "relative_intensity": null, "raman_active": true, "kinetic_energy": "O 84%", "motion": "shifts HPO₃ groups"}, {"frequency_cm-1": 103, "symmetry": "Au (∥ b)", "relative_intensity": 0, "raman_active": false, "kinetic_energy": "O 69%, P 28%", "motion": "shifts HPO₃ groups"}, {"frequency_cm-1": 110, "symmetry": "Bg", "relative_intensity": null, "raman_active": true, "kinetic_energy": "O 75%, P 17%", "motion": "shifts HPO₃ groups"}, {"frequency_cm-1": 127, "symmetry": "Ag", "relative_intensity": null, "raman_active": true, "kinetic_energy": "O 94%", "motion": "turns HPO₃ groups"}, {"frequency_cm-1": 139, "symmetry": "Au (∥ b)", "relative_intensity": 1, "raman_active": false, "kinetic_energy": "O 79%, P 17%", "motion": "turns HPO₃ groups"}, {"frequency_cm-1": 153, "symmetry": "Bu (⊥ b)", "relative_intensity": 0, "raman_active": false, "kinetic_energy": "O 94%", "motion": "turns HPO₃ groups"}, {"frequency_cm-1": 155, "symmetry": "Au (∥ b)", "relative_intensity": 0, "raman_active": false, "kinetic_energy": "O 96%", "motion": "turns HPO₃ groups"}, {"frequency_cm-1": 156, "symmetry": "Ag", "relative_intensity": null, "raman_active": true, "kinetic_energy": "O 79%, P 19%", "motion": "shifts HPO₃ groups"}, {"frequency_cm-1": 162, "symmetry": "Bu (⊥ b)", "relative_intensity": 0, "raman_active": false, "kinetic_energy": "O 76%, P 23%", "motion": "turns HPO₃ groups"}, {"frequency_cm-1": 179, "symmetry": "Bu (⊥ b)", "relative_intensity": 0, "raman_active": false, "kinetic_energy": "O 88%", "motion": "turns HPO₃ groups"}, {"frequency_cm-1": 190, "symmetry": "Bg", "relative_intensity": null, "raman_active": true, "kinetic_energy": "O 98%", "motion": "turns HPO₃ groups"}, {"frequency_cm-1": 209, "symmetry": "Au (∥ b)", "relative_intensity": 0, "raman_active": false, "kinetic_energy": "O 91%", "motion": "turns HPO₃ groups"}, {"frequency_cm-1": 251, "symmetry": "Ag", "relative_intensity": null, "raman_active": true, "kinetic_energy": "O 85%", "motion": "shifts HPO₃ groups"}, {"frequency_cm-1": 260, "symmetry": "Bg", "relative_intensity": null, "raman_active": true, "kinetic_energy": "O 82%, P 16%", "motion": "shifts HPO₃ groups"}, {"frequency_cm-1": 284, "symmetry": "Ag", "relative_intensity": null, "raman_active": true, "kinetic_energy": "O 88%", "motion": "turns HPO₃ groups"}, {"frequency_cm-1": 292, "symmetry": "Bg", "relative_intensity": null, "raman_active": true, "kinetic_energy": "O 86%"}, {"frequency_cm-1": 296, "symmetry": "Ag", "relative_intensity": null, "raman_active": true, "kinetic_energy": "O 83%, P 17%", "motion": "shifts HPO₃ groups"}, {"frequency_cm-1": 308, "symmetry": "Bu (⊥ b)", "relative_intensity": 4, "raman_active": false, "kinetic_energy": "O 82%", "motion": "turns HPO₃ groups"}, {"frequency_cm-1": 390, "symmetry": "Bg", "relative_intensity": null, "raman_active": true, "kinetic_energy": "O 76%, P 21%"}, {"frequency_cm-1": 413, "symmetry": "Bu (⊥ b)", "relative_intensity": 1, "raman_active": false, "kinetic_energy": "O 78%, P 18%", "motion": "bends HPO₃ groups"}, {"frequency_cm-1": 416, "symmetry": "Au (∥ b)", "relative_intensity": 4, "raman_active": false, "kinetic_energy": "O 82%", "motion": "bends HPO₃ groups"}, {"frequency_cm-1": 442, "symmetry": "Ag", "relative_intensity": null, "raman_active": true, "kinetic_energy": "O 69%, P 28%", "motion": "bends HPO₃ groups"}, {"frequency_cm-1": 450, "symmetry": "Bg", "relative_intensity": null, "raman_active": true, "kinetic_energy": "O 67%, P 30%", "motion": "bends HPO₃ groups"}, {"frequency_cm-1": 453, "symmetry": "Bu (⊥ b)", "relative_intensity": 0, "raman_active": false, "kinetic_energy": "O 90%", "motion": "bends HPO₃ groups"}, {"frequency_cm-1": 460, "symmetry": "Au (∥ b)", "relative_intensity": 0, "raman_active": false, "kinetic_energy": "O 74%, P 21%", "motion": "bends HPO₃ groups"}, {"frequency_cm-1": 476, "symmetry": "Bu (⊥ b)", "relative_intensity": 8, "raman_active": false, "kinetic_energy": "P 50%, O 48%", "motion": "bends HPO₃ groups"}, {"frequency_cm-1": 480, "symmetry": "Bg", "relative_intensity": null, "raman_active": true, "kinetic_energy": "O 81%, P 18%", "motion": "bends HPO₃ groups"}, {"frequency_cm-1": 506, "symmetry": "Ag", "relative_intensity": null, "raman_active": true, "kinetic_energy": "O 75%, P 20%", "motion": "bends HPO₃ groups"}, {"frequency_cm-1": 512, "symmetry": "Au (∥ b)", "relative_intensity": 4, "raman_active": false, "kinetic_energy": "O 60%, P 39%", "motion": "bends HPO₃ groups"}, {"frequency_cm-1": 635, "symmetry": "Bg", "relative_intensity": null, "raman_active": true, "kinetic_energy": "P 52%, O 46%", "motion": "bends HPO₃ groups"}, {"frequency_cm-1": 638, "symmetry": "Ag", "relative_intensity": null, "raman_active": true, "kinetic_energy": "P 55%, O 45%", "motion": "bends HPO₃ groups"}, {"frequency_cm-1": 850, "symmetry": "Bu (⊥ b)", "relative_intensity": 8, "raman_active": false, "kinetic_energy": "O 83%, P 16%", "motion": "stretches P–O"}, {"frequency_cm-1": 872, "symmetry": "Au (∥ b)", "relative_intensity": 0, "raman_active": false, "kinetic_energy": "O 81%, P 17%", "motion": "stretches P–O"}, {"frequency_cm-1": 910, "symmetry": "Ag", "relative_intensity": null, "raman_active": true, "kinetic_energy": "O 54%, P 33%", "motion": "stretches P–O"}, {"frequency_cm-1": 917, "symmetry": "Bg", "relative_intensity": null, "raman_active": true, "kinetic_energy": "O 56%, P 38%", "motion": "stretches P–O"}, {"frequency_cm-1": 930, "symmetry": "Bu (⊥ b)", "relative_intensity": 2, "raman_active": false, "kinetic_energy": "H 95%", "motion": "bends HPO₃ groups"}, {"frequency_cm-1": 933, "symmetry": "Au (∥ b)", "relative_intensity": 0, "raman_active": false, "kinetic_energy": "H 94%", "motion": "bends HPO₃ groups"}, {"frequency_cm-1": 946, "symmetry": "Ag", "relative_intensity": null, "raman_active": true, "kinetic_energy": "H 83%", "motion": "bends HPO₃ groups"}, {"frequency_cm-1": 957, "symmetry": "Bg", "relative_intensity": null, "raman_active": true, "kinetic_energy": "H 91%", "motion": "bends HPO₃ groups"}, {"frequency_cm-1": 989, "symmetry": "Au (∥ b)", "relative_intensity": 24, "raman_active": false, "kinetic_energy": "O 67%, P 32%", "motion": "stretches P–O symmetrically"}, {"frequency_cm-1": 1030, "symmetry": "Ag", "relative_intensity": null, "raman_active": true, "kinetic_energy": "O 69%, P 30%", "motion": "stretches P–O"}, {"frequency_cm-1": 1053, "symmetry": "Bu (⊥ b)", "relative_intensity": 8, "raman_active": false, "kinetic_energy": "O 64%, P 35%", "motion": "stretches P–O symmetrically"}, {"frequency_cm-1": 1071, "symmetry": "Bg", "relative_intensity": null, "raman_active": true, "kinetic_energy": "O 68%, P 31%", "motion": "stretches P–O symmetrically"}, {"frequency_cm-1": 1123, "symmetry": "Bg", "relative_intensity": null, "raman_active": true, "kinetic_energy": "O 55%, P 41%", "motion": "stretches P–O antisymmetrically"}, {"frequency_cm-1": 1133, "symmetry": "Ag", "relative_intensity": null, "raman_active": true, "kinetic_energy": "O 56%, P 42%", "motion": "stretches P–O antisymmetrically"}, {"frequency_cm-1": 1133, "symmetry": "Bu (⊥ b)", "relative_intensity": 16, "raman_active": false, "kinetic_energy": "O 55%, P 42%", "motion": "stretches P–O antisymmetrically"}, {"frequency_cm-1": 1137, "symmetry": "Au (∥ b)", "relative_intensity": 7, "raman_active": false, "kinetic_energy": "O 55%, P 42%", "motion": "stretches P–O antisymmetrically"}, {"frequency_cm-1": 1295, "symmetry": "Ag", "relative_intensity": null, "raman_active": true, "kinetic_energy": "H 93%", "motion": "bends HPO₃ groups"}, {"frequency_cm-1": 1297, "symmetry": "Bu (⊥ b)", "relative_intensity": 8, "raman_active": false, "kinetic_energy": "H 92%", "motion": "bends HPO₃ groups"}, {"frequency_cm-1": 1299, "symmetry": "Au (∥ b)", "relative_intensity": 0, "raman_active": false, "kinetic_energy": "H 92%", "motion": "bends HPO₃ groups"}, {"frequency_cm-1": 1302, "symmetry": "Bg", "relative_intensity": null, "raman_active": true, "kinetic_energy": "H 90%", "motion": "bends HPO₃ groups"}, {"frequency_cm-1": 2642, "symmetry": "Au (∥ b)", "relative_intensity": 100, "raman_active": false, "kinetic_energy": "H 93%", "motion": "stretches O–H"}, {"frequency_cm-1": 2645, "symmetry": "Ag", "relative_intensity": null, "raman_active": true, "kinetic_energy": "H 93%", "motion": "stretches O–H"}, {"frequency_cm-1": 2709, "symmetry": "Bu (⊥ b)", "relative_intensity": 54, "raman_active": false, "kinetic_energy": "H 93%", "motion": "stretches O–H"}, {"frequency_cm-1": 2765, "symmetry": "Bg", "relative_intensity": null, "raman_active": true, "kinetic_energy": "H 93%", "motion": "stretches O–H"}]}, "structure": {"cell": {"a": 5.602, "b": 8.443, "c": 7.788, "beta": 95.3}, "sites": [["Tl", "4e", 0.0299, 0.2428, 0.0932], ["H", "4e", 0.4506, 0.6466, 0.693], ["P", "4e", 0.4789, 0.5508, 0.127], ["O", "4e", 0.2184, 0.5407, 0.1604], ["O", "4e", 0.3578, 0.5553, 0.741], ["O", "4e", 0.4075, 0.2146, 0.3706]], "relaxed_in": "r²SCAN", "starting_structure": "a calculated one from the Materials Project"}, "ground_state": {"method": "r²SCAN", "program": "dft", "energy_above_hull_meV_per_atom": 39, "magnetic_order": "none"}, "notes_on_the_results": {"notes": ["The Born charges, as means over directions and each element's atoms, are 1.75 for Tl, 0.92 for H, 2.77 for P and −1.81 for O. A line's dipole needn't follow from the mean Born charges, since their principal values run from 1.25 to 2.18 for Tl, from 0.26 to 2.17 for H, from 2.09 to 3.40 for P and from −2.86 to −0.99 for O.", "A proton lies in a short hydrogen bond, which harmonic vibrations describe poorly."]}, "run_times": {"this_property": ["r²SCAN DFPT Γ-point phonons, permittivity and Born charges with their ground state (24 atoms, 24 k-points, further k-points of its own for the field's response): 57 s on 16 vCPUs (AMD EPYC)."]}}